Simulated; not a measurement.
{"formula": "Y5ScIn3", "space_group": "P-62m", "property": "electric field gradients and quadrupole couplings", "method": {"name": "r²SCAN", "program": "dft", "known_error": "In our tests on 74 crystals, none a known magnet or with a U, 83 quadrupole couplings lay typically 10% from the measured ones, but small ones can be far off, and in four salts with nearly degenerate d orbitals Fe's Mössbauer splittings were mostly 1.6 to 3 times too large."}, "notes": ["The gradients are for atoms at rest. Vzz is the tensor's principal value of largest size. A coupling is the size of eQVzz/h, for the isotope's tabulated quadrupole moment Q (Stone, IAEA, INDC(NDS)-0833, 2021). A site's number counts its element's sites in the structure's order.", "Spin–orbit coupling is left out, which can move the gradients at and beside In. In our tests it moved some heavy elements' by next to nothing, and Bi's in Bi₂Se₃ by over half.", "The gradients are those of the magnetic state, whose order, uneven filling of the orbitals or slight distortion can give a site a gradient or an asymmetry that the structure's symmetry forbids. Where it makes a site's atoms differ, the largest is given. An NQR line leaves out the hyperfine field of that order, which would split it.", "The remaining notes are on the crystal's structure and ground state.", "r²SCAN can give a metal moments that are too large, or that the real one lacks, and can choose the wrong order."], "caution": "Some of these results are doubtful; see the notes after them.", "values": {"sites": {"Y1": {"Vzz_1e21_V_per_m2": -4.54, "asymmetry": 0.05}, "Y2": {"Vzz_1e21_V_per_m2": -1.59, "asymmetry": 0.37}, "Y3": {"Vzz_1e21_V_per_m2": -0.3, "asymmetry": 0.0}, "Sc": {"Vzz_1e21_V_per_m2": -0.77, "asymmetry": 0.0, "isotope": "45Sc", "quadrupole_coupling_size_MHz": 4.11, "highest_NQR_line_MHz": 0.881}, "In1": {"Vzz_1e21_V_per_m2": -5.92, "asymmetry": 0.27, "Vzz_axis": "at right angles to c", "isotope": "115In", "quadrupole_coupling_size_MHz": 110, "highest_NQR_line_MHz": 18.3}, "In2": {"Vzz_1e21_V_per_m2": 1.56, "asymmetry": 0.91, "Vzz_axis": "along c (towards a neighbouring Y)", "isotope": "115In", "quadrupole_coupling_size_MHz": 29.2, "highest_NQR_line_MHz": 4.52}}}, "structure": {"cell": {"a": 9.264, "c": 6.688}, "sites": [["Y", "3f", 0.3081, 0, 0], ["Y", "3g", 0.6688, 0, 0.5], ["Y", "4h", "1/3", "2/3", 0.2401], ["Sc", "2e", 0, 0, 0.2751], ["In", "3f", 0.648, 0, 0], ["In", "3g", 0.3317, 0, 0.5]], "relaxed_in": "r²SCAN", "starting_structure": "a calculated one from the Alexandria database"}, "ground_state": {"method": "r²SCAN", "program": "dft", "energy_above_hull_meV_per_atom": 11, "magnetic_order": "ferromagnetic"}, "notes_on_the_results": {"notes": ["By Löwdin's projections, In1's p orbital along the axis of Vzz holds 0.95 electrons, and the two across it 0.91 each on average; In2's p orbital along the axis of Vzz holds 0.90 electrons, and the two across it 0.94 each on average. These counts move charge from anions to cations, so they compare only between sites with like neighbours, and to about 0.03 electron. In our tests an imbalance of under 0.2 electron followed the gradient poorly.", "At Y1, Y2, Y3 and Sc, a coarser mesh of k-points may change the gradient by up to a quarter, or by 0.04 × 10²¹ V/m² where it is small.", "Where the asymmetry is near 1, Vzz's sign and axis say little.", "The remaining notes are on the crystal's structure and ground state.", "The crystal's relaxation began in space group P6_3/mcm with 18 atoms in the primitive cell, and didn't keep that symmetry."]}, "run_times": {"this_property": ["r²SCAN single point with electric field gradients, 2 runs (36 atoms, spin-polarised): 2.7 min (75 k-points) and 4.4 min (144 k-points) on 16 vCPUs (AMD EPYC).", "r²SCAN single point (36 atoms, 144 k-points, spin-polarised): 5.8 min on 16 vCPUs (AMD EPYC).", "Together these used 3.4 vCPU-hours."]}}